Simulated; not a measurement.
{"formula": "La4RhSb", "space_group": "C2/c", "property": "electric field gradients and quadrupole couplings", "method": {"name": "r²SCAN", "program": "dft", "known_error": "In our tests on 74 crystals, 83 quadrupole couplings of various elements lay typically 10% from the measured ones, and within 25% four times in five, though small ones can be far off."}, "notes": ["The gradients are for atoms at rest. Vzz is the tensor's principal value of largest size. A coupling is the size of eQVzz/h, for the isotope's tabulated quadrupole moment Q (Stone, IAEA, INDC(NDS)-0833, 2021). A site's number counts its element's sites in the structure's order.", "Spin–orbit coupling is left out, which can move the gradients at and beside Sb. In our tests it moved some heavy elements' by next to nothing, and Bi's in Bi₂Se₃ by over half."], "caution": "Some of these results are doubtful; see the notes after them.", "values": {"sites": {"La1": {"Vzz_1e21_V_per_m2": 11.8, "asymmetry": 0.97, "isotope": "139La", "quadrupole_coupling_size_MHz": 58.7, "highest_NQR_line_MHz": 11.3}, "La2": {"Vzz_1e21_V_per_m2": 4.78, "asymmetry": 0.96, "isotope": "139La", "quadrupole_coupling_size_MHz": 23.8, "highest_NQR_line_MHz": 4.59}, "Rh": {"Vzz_1e21_V_per_m2": 19.4, "asymmetry": 0.39}, "Sb": {"Vzz_1e21_V_per_m2": 9.98, "asymmetry": 0.01, "Vzz_axis": "at 78° to its shortest bond (to La)", "isotope": "121Sb", "quadrupole_coupling_size_MHz": 131, "highest_NQR_line_MHz": 39.3}}}, "structure": {"cell": {"a": 8.891, "b": 14.884, "c": 6.209, "beta": 115.34}, "sites": [["La", "8f", 0.1129, 0.1959, 0.0709], ["La", "8f", 0.2314, 0.4305, 0.3488], ["Rh", "4e", 0, 0.0043, 0.25], ["Sb", "4e", 0, 0.615, 0.25]], "relaxed_in": "r²SCAN", "starting_structure": "a calculated one from the Alexandria database"}, "ground_state": {"method": "r²SCAN", "program": "dft", "energy_above_hull_meV_per_atom": 102, "magnetic_order": "none"}, "notes_on_the_results": {"notes": ["By Löwdin's projections, Sb's p orbital along the axis of Vzz holds 1.25 electrons, and the two across it 1.25 each on average. These counts move charge from anions to cations, so they compare only between sites with like neighbours, and to about 0.03 electron. In our tests an imbalance of under 0.2 electron followed the gradient poorly.", "At La1, La2 and Rh, a coarser mesh of k-points may change the gradient by up to a quarter, or by 0.04 × 10²¹ V/m² where it is small.", "Where the asymmetry is near 1, Vzz's sign and axis say little."]}, "run_times": {"this_property": ["r²SCAN single point with electric field gradients, 2 runs (12 atoms): 25 s (288 k-points) and 49 s (588 k-points) on 16 vCPUs (Intel Xeon).", "r²SCAN single point (12 atoms, 288 k-points): 59 s on 16 vCPUs (Intel Xeon).", "Together these used 35 vCPU-minutes."]}}